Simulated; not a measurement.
{"formula": "Cs2RbUSe4", "space_group": "P2/m", "property": "altermagnetism and spin splitting", "method": {"name": "r²SCAN+rVV10", "program": "dft", "known_error": "Its classing of a given order agreed with a second analysis for all 137 antiferromagnets in our tests, so it is as sure as the calculated order and structure."}, "notes": ["The values leave out spin–orbit coupling.", "The remaining notes are on the crystal's structure and ground state.", "A partly filled 5f shell has several states in r²SCAN, and a calculation can end in one that is up to 0.1 eV per atom above the lowest, with another gap and another ranking of the magnetic orders.", "The moments on uranium are the spins alone, without the orbital moment, which opposes the spin and is usually as large or larger. The real moments on uranium, and their order, may be quite different, or they may vanish.", "r²SCAN puts the filled 5f levels of uranium too high and the empty ones too low, so the real gap may be much wider than r²SCAN's.", "With spin–orbit coupling a gap in r²SCAN+rVV10 is usually too narrow, so it needn't be nearer the real one than the gap without.", "r²SCAN+rVV10 can choose the wrong magnetic order, or give one to a crystal that really has none."], "structure": {"cell": {"a": 8.19, "b": 4.391, "c": 8.564, "beta": 107.5}, "sites": [["Cs", "1a", 0, 0, 0], ["Cs", "1e", 0.5, 0.5, 0], ["Rb", "1f", 0, 0.5, 0.5], ["U", "1g", 0.5, 0, 0.5], ["Se", "2m", 0.2965, 0, 0.6905], ["Se", "2n", 0.3093, 0.5, 0.3153]], "relaxed_in": "r²SCAN+rVV10", "starting_structure": "a calculated one from the Alexandria database"}, "values": {"is_altermagnet": false, "largest_spin_moment_within_a_sphere_μB": 1.34}, "ground_state": {"method": "r²SCAN+rVV10", "program": "dft", "energy_above_hull_meV_per_atom": 31, "magnetic_order": "antiferromagnetic"}, "notes_on_the_results": {"notes": ["In the calculated order, spins are opposed in all of the U–U pairs at 4.39 Å. The real crystal's pattern can be another.", "It isn't an altermagnet, since a translation takes one spin's atoms to the other's, which makes the two spins' bands the same at every k-point. None of the orders that were searched is one."]}}